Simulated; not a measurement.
{"formula": "TiCo6Ge6", "space_group": "P6/mmm", "property": "dilute substitutional solute", "of": {"solute": "P"}, "method": {"name": "r²SCAN supercell, relaxed in a fixed cell and corrected for its strain", "program": "dft", "known_error": "In pure non-magnetic metals, plain r²SCAN missed 22 measured heats of solution by 0.13 eV on average and up to 0.5, 32 changes of volume by 0.6 Å³ and up to 3.8, with transition metals' the worst, and 18 bindings with a vacancy by 0.07 eV and up to 0.2, and all three heats at saturation were 0.3 to 0.7 eV too high; no compound was checked; no magnet was checked in this functional."}, "notes": ["One atom of P took the place of one of Ge or Ti in an antiferromagnetic supercell of 104 atoms that repeats every 9.9 Å, and the atoms were relaxed in the fixed cell. Each of four unlike sites was calculated.", "An element's sites are numbered in the order in which the structure lists them.", "The remaining notes are on the crystal's structure and ground state.", "r²SCAN puts the magnetic metals Cr, Fe and Co too low in energy beside many of their compounds, so one that has been made can seem unstable, most of all where that element is among its competing phases.", "r²SCAN can give a metal moments that are too large, or that the real one lacks, and can choose the wrong order."], "caution": "The crystal's structure or ground state is in some doubt; see the notes after the results.", "values": {"heat_of_solution_from_its_element_eV": null, "heat_of_solution_at_saturation_eV": null, "change_of_volume_Å3_per_solute_atom": null}, "structure": {"cell": {"a": 4.973, "c": 7.639}, "sites": [["Ti", "1a", 0, 0, 0], ["Co", "6i", 0.5, 0, 0.2489], ["Ge", "2c", "1/3", "2/3", 0], ["Ge", "2d", "1/3", "2/3", 0.5], ["Ge", "2e", 0, 0, 0.335]], "relaxed_in": "r²SCAN", "starting_structure": "a calculated one from the Materials Project"}, "ground_state": {"method": "r²SCAN", "program": "dft", "energy_above_hull_meV_per_atom": 76, "magnetic_order": "antiferromagnetic", "kind_of_order_is_decided_in_this_method": false}, "notes_on_the_results": {"notes": ["With the P on Co, which might be the cheapest site, the cell gave no energy. The calculation didn't finish. With the P on Ge1, a check fails. The crystal itself has a lower form, into which the defect lets it relax. With the atom put back, the supercell of 104 atoms relaxes to 3 meV per atom under the crystal, or 0.35 eV in all. There Co has moved furthest, by 0.13 Å, and to within 0.1 Å the space group is P-31m. In a metal, so small a gain may come from the sampling of k-points. With the P on Ge3, a check fails. The crystal itself has a lower form, into which the defect lets it relax. With the atom put back, the supercell of 104 atoms relaxes to 3 meV per atom under the crystal, or 0.35 eV in all. There Co has moved furthest, by 0.13 Å, and to within 0.1 Å the space group is P-31m. In a metal, so small a gain may come from the sampling of k-points. It changes the moments of atoms over 5.1 Å away by up to 1.2 μB, so the supercell has left the crystal's magnetic state. So the numbers below are only as calculated, and none counts as a value.", "Its heat of solution on Ge1 is −0.78 eV, counted from black P (space group Cmce; measured enthalpies usually start from red P or else from white P, which lies higher), so dissolving it gives off heat. By these energies the host lies above a mixture of other phases, and so can't grow in equilibrium. The conditions that those would set stand in for its growth, with a chemical potential, counted from the element at 0 K, of 0.00 eV for Ge. The heat would be −0.54 eV on Ge3, −0.49 eV on Ge2 and 1.18 eV on Ti. At saturation the heat on Ge1 is 0.81 eV, with chemical potentials, counted from the elements at 0 K, of −1.59 eV for P and 0.00 eV for Ge, in equilibrium with elemental Ge, solid CoGe (structure by analogy), solid Co₂TiGe from the Materials Project and solid TiCoP from the Materials Project. That heat depends on how stable solid CoGe really is, for which only a predicted structure was used. The higher the heat at saturation, the less dissolves. The host lies 76 meV per atom above its competing phases of other formulas, and is taken as level with them for the chemical potentials, which is a convention: setting them by the host and some of those phases could move a heat by many times that much.", "With the P on Ge1, relaxing moves the nearest atoms: 6 Co by 0.10 Å inwards. The P stays on the site, and as nearest neighbours has 6 Co at 2.28 Å. By the cell's stress and the host's bulk modulus, each atom of P would shrink the crystal by 3.5 Å³, or 28% of a mean atom's volume. The solute is set against the supercell relaxed without it, which lies 0.35 eV under the undistorted crystal. The P has next to no moment.", "On Ge2 the P would change the volume by −2.7 Å³, and has 6 Co at 2.28 Å and 3 Ge at 2.94 Å.", "With the P on Ti, a check fails. The crystal itself has a lower form, into which the defect lets it relax. With the atom put back, the supercell of 104 atoms relaxes to 3 meV per atom under the crystal, or 0.35 eV in all. There Co has moved furthest, by 0.13 Å, and to within 0.1 Å the space group is P-31m. In a metal, so small a gain may come from the sampling of k-points. That bears only on a much dearer site's figure.", "No site between the atoms was calculated. Each cell that gave an energy was relaxed again after the P had been pushed 0.3 Å off its place, so that no symmetry could hold it. That lowered the cell's energy by 0.33 eV for the lone P on Ge1, 0.54 eV for the lone P on Ge3 and 1.80 eV for the lone P on Ti, and the results above are for those forms. A lower form may still have been missed. Zero-point motion and the entropy of vibrations are left out.", "The remaining notes are on the crystal's structure and ground state.", "The magnetic order is undecided, since the lowest states are too close to rank with confidence."]}, "run_times": {"this_property": ["Choice of a supercell: 1 s on 16 vCPUs (AMD EPYC).", "r²SCAN single point, 7 runs (spin-polarised): from 26 s (26 atoms, 576 k-points) to 20 min (104 atoms, 144 k-points) on 16 vCPUs, summing to 52 min.", "r²SCAN single point, 6 runs (104 atoms, 144 k-points, spin-polarised): 15 to 43 min each on 32 vCPUs (Intel Xeon), summing to 3.3 h.", "r²SCAN relaxation in a fixed cell, 15 runs (104 atoms, 18 k-points, spin-polarised): from 2.7 min (8 steps) to 48 min (11 steps) on 16 vCPUs, summing to 4.5 h.", "r²SCAN relaxation in a fixed cell, with its SCF unconverged, 2 runs (104 atoms, 18 k-points, spin-polarised, 1 step): 2.3 to 9.7 h each on 16 vCPUs.", "r²SCAN relaxation in a fixed cell, out of memory (104 atoms, 18 k-points, spin-polarised): 5 s on 32 vCPUs (Intel Xeon).", "Together these used 383 vCPU-hours.", "Its runs, timed or not, include those on the perfect crystal, but not any shared ones behind its elements' energies and its competing phases."]}}